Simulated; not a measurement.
{"formula": "Y4Te2SeS", "space_group": "P2/m", "property": "electric field gradients and quadrupole couplings", "method": {"name": "r²SCAN+rVV10", "program": "dft", "known_error": "In our tests on 74 crystals, 83 quadrupole couplings of various elements lay typically 10% from the measured ones, and within 25% four times in five, though small ones can be far off."}, "notes": ["The gradients are for atoms at rest. Vzz is the tensor's principal value of largest size. A coupling is the size of eQVzz/h, for the isotope's tabulated quadrupole moment Q (Stone, IAEA, INDC(NDS)-0833, 2021). A site's number counts its element's sites in the structure's order.", "Spin–orbit coupling is left out, which can move the gradients at and beside Te. In our tests it moved some heavy elements' by next to nothing, and Bi's in Bi₂Se₃ by over half."], "caution": "Some of these results are doubtful; see the notes after them.", "structure": {"cell": {"a": 7.186, "b": 4.114, "c": 7.307, "beta": 108.88}, "sites": [["Y", "2m", 0.2497, 0, 0.7102], ["Y", "2n", 0.2754, 0.5, 0.294], ["Te", "1a", 0, 0, 0], ["Te", "1e", 0.5, 0.5, 0], ["Se", "1f", 0, 0.5, 0.5], ["S", "1g", 0.5, 0, 0.5]], "relaxed_in": "r²SCAN+rVV10", "starting_structure": "a calculated one from the Alexandria database"}, "values": {"sites": {"Y1": {"Vzz_1e21_V_per_m2": 0.54, "asymmetry": 0.52}, "Y2": {"Vzz_1e21_V_per_m2": -0.37, "asymmetry": 0.04}, "Te1": {"Vzz_1e21_V_per_m2": 6.3, "asymmetry": 0.48}, "Te2": {"Vzz_1e21_V_per_m2": 5.69, "asymmetry": 0.36}, "Se": {"Vzz_1e21_V_per_m2": -2.13, "asymmetry": 0.55}, "S": {"Vzz_1e21_V_per_m2": -0.61, "asymmetry": 0.2, "Vzz_axis": "along c", "isotope": "33S", "quadrupole_coupling_size_MHz": 1.02, "highest_NQR_line_MHz": 0.513}}}, "ground_state": {"method": "r²SCAN+rVV10", "program": "dft", "energy_above_hull_meV_per_atom": 40, "magnetic_order": "none"}, "notes_on_the_results": {"notes": ["By Löwdin's projections, S's p orbital along the axis of Vzz holds 1.56 electrons, and the two across it 1.54 each on average. These counts move charge from anions to cations, so they compare only between sites with like neighbours, and to about 0.03 electron. In our tests an imbalance of under 0.2 electron followed the gradient poorly.", "At Y1, Y2, Te1, Te2 and Se, a coarser mesh of k-points may change the gradient by up to a quarter, or by 0.04 × 10²¹ V/m² where it is small."]}, "run_times": {"this_property": ["r²SCAN+rVV10 single point with electric field gradients, 2 runs (8 atoms): 18 s (972 k-points) and 34 s (1,936 k-points) on 16 vCPUs (AMD EPYC).", "r²SCAN+rVV10 single point (8 atoms, 420 k-points): 15 s on 16 vCPUs (AMD EPYC).", "Together these used 18 vCPU-minutes."]}}